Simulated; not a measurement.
{"formula": "K2SbO2(PO4)", "space_group": "Pnma", "property": "Bader charges", "method": {"name": "r²SCAN, with Bader's analysis of the density", "program": "our DFT code", "known_error": "In our tests on over 100 crystals, our DFT code's and VASP's mean charges of an element differed by 0.01 e in the median, and by about 0.3 e at most, in perchlorates, where our DFT code's match a calculation with all the electrons."}, "notes": ["Sites are numbered by element in the order of the structure's list, and are given only where an element's atoms differ by 0.05 e or more.", "A Bader charge is not an oxidation state: in a salt it's usually smaller, and in an alloy it also counts how the atoms share the space.", "Our own script averages the atoms' charges, and gives any maximum of the density on a bond between two like atoms of a non-metal or metalloid to those atoms.", "The values leave out spin–orbit coupling.", "The remaining notes are on the crystal's structure and ground state.", "The gap in r²SCAN is typically 20 to 30% too narrow, by our tests."], "structure": {"cell": {"a": 9.422, "b": 5.909, "c": 11.027}, "sites": [["K", "4c", 0.1165, 0.25, 0.3405], ["K", "4c", 0.1724, 0.25, 0.6936], ["Sb", "4a", 0, 0, 0], ["P", "4c", 0.3046, 0.25, 0.0104], ["O", "4c", 0.0009, 0.25, 0.1177], ["O", "4c", 0.3286, 0.25, 0.1454], ["O", "4c", 0.4339, 0.25, 0.9305], ["O", "4c", 0.4659, 0.25, 0.6176], ["O", "8d", 0.2114, 0.0351, 0.9727]], "relaxed_in": "r²SCAN", "starting_structure": "a measured one from the Crystallography Open Database"}, "values": {"mean_charges_e": {"K": 0.89, "Sb": 3.05, "P": 3.84, "O": -1.45}, "charges_of_unlike_sites_e": {"O1": -1.25, "O2": -1.58, "O3": -1.57, "O4": -1.27, "O5": -1.5}, "mean_basin_volumes_Å3": {"K": 20.7, "Sb": 9.0, "P": 2.9, "O": 16.7}}, "ground_state": {"method": "r²SCAN", "program": "our DFT code", "energy_above_hull_meV_per_atom": 0, "magnetic_order": "none"}, "run_times": {"this_property": ["Our DFT code, r²SCAN single point with Bader charges (40 atoms, 72 k-points): 35 s on 16 vCPUs (AMD EPYC)."]}}